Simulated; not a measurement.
{"material": "amorphous SiO₂/largely crystalline HfO₂ with an oxide layer of 75% Mg and 25% Zr", "family": "dipole layers between amorphous silica and largely crystalline hafnia", "design": {"dopant": "Zr", "codopant": "Mg", "share": 75}, "added_cations_1e14_per_cm2": {"Mg": 5.44, "Zr": 1.81}, "method": "Learned potentials made this structure. NEP89 quenched the two films, and PET-MAD relaxed them, and then, with every mass set to 25 u, melted the middle of the stack at 5000 K, held it at 3200 K for 4.5 ps, cooled it to 1400 K in 9 ps and then to 100 K, and relaxed it. r²SCAN at 500 eV (PAW, Γ point, dipole correction) then relaxed it for up to 12 steps, towards 0.12 eV/Å. Atoms tagged 0 stayed where the potentials put them, and those tagged 2 moved as one body. The undoped stacks' and crystalline oxides' values were calculated beforehand in the DFT code, with the same PAW files. A threshold shift is the vacuum step of a blank, which is the same stack with a layer of HfO₂, less this stack's.", "check_against_measurements": "This method missed its check: for six elements, differences between mean shifts were 0.32 V off, where 0.25 was allowed and predicting no change gives 0.44. That supports a large change's direction, and not its size. The other quantities are unchecked. No measured shift was compared for Zr.", "limits": "There is no silicon channel, gate metal or fixed charge, and the layer was put at the interface by hand. The potentials have no explicit long-range electrostatics. PET-MAD's energies favour large dipoles more than r²SCAN's do, so it probably exaggerates differences between layers. The slab's free faces can set its gap. The melt's height is fixed by an assumed volume for each oxide, which the added thickness mostly repeats.", "note": "This is one small glass. Its step scatters from glass to glass by 0.6 to 1.2 V, depending on the layer, so only the mean of many is a prediction. A state's shares are as the DFT code divides it among the atoms, and another division would give other shares.", "zero_of_the_shifts": "The blank only adds HfO₂ to HfO₂, which should shift nothing, yet its vacuum step lies 0.26 ± 0.05 V from that of the stack with no layer, for an unknown cause. So the zero of these shifts is unsure by about that much, and those from the blank were mostly more negative than the measured ones. This layer's mean shift is negative from the blank and positive from the stack with no layer, so the calculation doesn't show which way it moves a threshold.", "threshold_shift_of_all_cells_V": {"mean": -0.155, "standard_error": 0.074, "cells": 128, "mean_from_the_stack_with_no_layer": 0.11}, "r2SCAN": {"vacuum_step_hafnia_less_silica_eV": -1.886, "slab_gap_eV": 3.625, "highest_filled_state_shares": {"O": 0.95, "Si": 0.04, "Hf": 0.0, "Zr": 0.0, "Mg": 0.02}, "lowest_empty_state_shares": {"O": 0.41, "Si": 0.02, "Hf": 0.38, "Zr": 0.16, "Mg": 0.02}, "threshold_shift_V": 0.547, "largest_force_left_eV_per_angstrom": 0.095, "dopants": {"Mg": {"effective_coordination_number": 4.39, "oxygen_bond_angstrom": 2.01, "share_of_its_oxygens_on_Si": 0.68, "share_of_its_oxygens_on_Hf": 0.45}, "Zr": {"effective_coordination_number": 5.44, "oxygen_bond_angstrom": 2.106, "share_of_its_oxygens_on_Si": 0.5, "share_of_its_oxygens_on_Hf": 0.4}}, "Si_O_Si_bridges": 38, "oxygens_on_one_Si": 20, "O_O_bonds": 0}, "structure_from_the_learned_potentials": {"cell_angstrom": [10.5, 10.5, 29.0], "elements": "O Si O O O O Si O O O Si O O O Si O O Si O Si O Si O O O Si O Si Si O Si Si O O O O Si O O O O O Si O O O O O Si Si Si Si O O O O O O O O Si O O Si Si Si O O Si O Si O Hf O O O Hf Hf Hf O O O Hf Hf O O O Hf Hf O O Hf O O O O Hf O O Hf Hf Hf O O O O O O Hf O Hf O O O O O Hf O Hf Hf O Hf O Hf O O O O O O Hf O Hf O O O O O Hf Hf O O O O O O Zr Zr Mg Mg O Mg O Mg O O Mg O O Mg O O", "tags": "101011110110010110111010100010111101110000100001001010100100000101101100222222211122122112121111122112221122211121212121212121212211221212111211111111111111111111", "positions_angstrom": [[6.898, 1.653, 14.134], [9.276, 6.598, 9.099], [0.02, 10.28, 12.812], [2.996, 5.014, 5.382], [7.183, 1.478, 11.591], [9.683, 6.634, 13.337], [1.547, 4.856, 12.854], [0.664, 1.998, 11.382], [1.563, 6.036, 7.113], [8.924, 6.245, 10.639], [0.188, 0.427, 11.3], [9.256, 2.443, 7.666], [2.486, 1.594, 9.106], [9.63, 8.713, 15.012], [8.118, 1.306, 7.555], [9.268, 0.383, 10.537], [2.865, 3.968, 12.521], [5.619, 5.34, 8.653], [3.529, 0.652, 11.408], [2.743, 0.31, 10.066], [3.458, 3.728, 15.035], [3.418, 9.474, 7.636], [4.045, 1.733, 13.596], [8.483, 7.932, 8.58], [8.468, 4.736, 17.555], [4.455, 5.193, 6.085], [5.246, 6.572, 5.722], [1.819, 4.564, 6.449], [7.065, 4.559, 16.703], [4.248, 5.209, 7.743], [3.992, 0.271, 12.897], [0.16, 3.343, 10.538], [1.907, 6.309, 13.519], [9.034, 2.998, 10.413], [0.328, 7.123, 9.045], [7.173, 6.97, 12.44], [9.449, 9.99, 14.004], [0.622, 4.597, 11.49], [0.644, 3.569, 8.953], [4.739, 2.2, 7.799], [10.146, 8.079, 6.671], [4.772, 8.794, 7.06], [8.543, 6.176, 12.211], [6.522, 4.073, 8.134], [7.016, 1.912, 6.521], [3.622, 9.763, 9.239], [6.17, 6.789, 8.181], [7.962, 9.891, 13.298], [5.922, 2.996, 7.043], [5.887, 7.631, 6.807], [8.183, 1.596, 10.325], [8.675, 8.676, 7.155], [1.914, 0.099, 17.913], [8.685, 10.321, 7.204], [3.22, 9.605, 13.63], [0.257, 4.085, 6.346], [2.465, 3.141, 6.97], [8.381, 4.653, 12.831], [2.119, 8.528, 7.489], [7.323, 1.287, 8.97], [10.026, 3.853, 7.8], [3.101, 0.407, 6.903], [5.366, 3.873, 5.783], [3.987, 3.365, 13.543], [0.922, 7.451, 7.552], [6.909, 0.636, 12.935], [5.357, 4.089, 13.143], [9.201, 5.213, 8.2], [1.996, 9.075, 17.232], [5.428, 5.328, 10.216], [3.167, 1.871, 7.651], [7.318, 8.254, 6.317], [9.712, 2.509, 22.088], [8.358, 9.512, 23.549], [3.107, 6.008, 23.559], [8.357, 6.008, 23.55], [9.725, 6.007, 22.082], [7.056, 4.256, 23.188], [9.725, 9.51, 22.08], [9.679, 5.89, 19.885], [3.406, 3.915, 17.789], [5.86, 7.742, 18.258], [1.81, 7.758, 23.189], [7.062, 7.759, 23.18], [5.293, 8.705, 15.485], [8.299, 0.772, 21.599], [5.908, 2.511, 23.617], [0.418, 2.231, 18.246], [7.58, 7.95, 19.571], [3.049, 4.251, 21.608], [0.278, 5.932, 16.07], [1.803, 0.76, 23.196], [8.692, 7.71, 17.88], [4.26, 9.68, 20.002], [7.051, 6.037, 19.885], [9.159, 9.533, 19.958], [5.565, 9.53, 17.374], [0.655, 2.509, 23.618], [5.578, 4.256, 21.804], [5.241, 2.892, 18.13], [2.523, 4.332, 19.571], [4.473, 6.009, 22.086], [0.329, 4.256, 21.806], [5.917, 6.014, 23.609], [9.607, 0.656, 15.106], [9.484, 2.543, 19.845], [3.061, 7.761, 21.604], [5.577, 0.763, 21.804], [4.461, 2.51, 22.095], [9.399, 0.807, 17.849], [3.296, 0.707, 19.424], [2.076, 6.226, 18.546], [5.918, 9.507, 23.61], [6.665, 2.954, 16.562], [5.588, 7.76, 21.792], [8.922, 3.17, 15.067], [7.056, 0.762, 23.187], [6.947, 2.673, 19.247], [4.472, 9.51, 22.088], [9.239, 9.412, 16.962], [3.099, 2.512, 23.577], [4.229, 6.536, 18.054], [8.3, 4.25, 21.6], [8.079, 4.446, 19.576], [0.666, 6.012, 23.613], [3.51, 8.562, 17.624], [3.106, 9.512, 23.56], [4.271, 2.549, 19.911], [0.329, 0.763, 21.805], [3.048, 0.772, 21.609], [3.655, 7.853, 14.686], [4.137, 5.64, 19.847], [1.804, 4.256, 23.195], [8.349, 2.511, 23.568], [1.808, 2.274, 19.593], [0.34, 7.759, 21.796], [7.3, 5.265, 15.28], [8.312, 7.761, 21.595], [8.184, 0.804, 19.566], [0.092, 6.351, 18.152], [0.583, 8.407, 17.782], [0.665, 9.506, 23.611], [4.708, 0.946, 17.79], [3.435, 6.257, 16.153], [4.706, 7.168, 13.252], [5.577, 10.21, 12.799], [9.326, 5.048, 14.748], [2.144, 4.523, 16.194], [7.064, 3.578, 13.806], [0.151, 2.301, 14.784], [1.12, 2.641, 16.409], [5.459, 5.822, 12.032], [1.317, 10.134, 10.496], [0.615, 7.442, 14.551], [7.401, 10.107, 16.515], [0.706, 4.27, 18.344], [7.881, 1.547, 15.812], [1.86, 8.679, 15.643], [6.822, 9.909, 19.064], [6.297, 8.322, 13.527], [5.772, 4.99, 17.603], [0.741, 4.092, 14.106]]}, "structure_after_r2SCAN": {"cell_angstrom": [10.5, 10.5, 29.0], "elements": "O Si O O O O Si O O O Si O O O Si O O Si O Si O Si O O O Si O Si Si O Si Si O O O O Si O O O O O Si O O O O O Si Si Si Si O O O O O O O O Si O O Si Si Si O O Si O Si O Hf O O O Hf Hf Hf O O O Hf Hf O O O Hf Hf O O Hf O O O O Hf O O Hf Hf Hf O O O O O O Hf O Hf O O O O O Hf O Hf Hf O Hf O Hf O O O O O O Hf O Hf O O O O O Hf Hf O O O O O O Zr Zr Mg Mg O Mg O Mg O O Mg O O Mg O O", "tags": "101011110110010110111010100010111101110000100001001010100100000101101100222222211122122112121111122112221122211121212121212121212211221212111211111111111111111111", "positions_angstrom": [[6.77, 1.689, 14.071], [9.276, 6.598, 9.099], [-0.061, 10.272, 12.773], [2.996, 5.014, 5.382], [7.131, 1.533, 11.552], [9.513, 6.723, 13.256], [1.431, 4.949, 12.764], [0.617, 2.03, 11.406], [1.563, 6.036, 7.113], [8.858, 6.28, 10.608], [0.166, 0.448, 11.287], [9.256, 2.443, 7.666], [2.486, 1.594, 9.106], [9.405, 8.789, 14.95], [8.118, 1.306, 7.555], [9.256, 0.415, 10.508], [2.75, 4.053, 12.463], [5.619, 5.34, 8.653], [3.549, 0.805, 11.328], [2.742, 0.321, 10.05], [3.352, 3.856, 14.964], [3.418, 9.474, 7.636], [3.887, 1.803, 13.591], [8.483, 7.932, 8.58], [8.217, 4.91, 17.323], [4.455, 5.193, 6.085], [5.246, 6.572, 5.722], [1.819, 4.564, 6.449], [6.806, 4.744, 16.472], [4.248, 5.209, 7.743], [3.892, 0.374, 12.828], [0.12, 3.357, 10.52], [1.755, 6.41, 13.43], [9.002, 3.023, 10.394], [0.328, 7.123, 9.045], [7.017, 7.024, 12.35], [9.312, 10.046, 13.92], [0.521, 4.658, 11.421], [0.644, 3.569, 8.953], [4.739, 2.2, 7.799], [10.146, 8.079, 6.671], [4.772, 8.794, 7.06], [8.389, 6.237, 12.14], [6.522, 4.073, 8.134], [7.016, 1.912, 6.521], [3.622, 9.763, 9.239], [6.17, 6.789, 8.181], [7.853, 9.937, 13.183], [5.922, 2.996, 7.043], [5.887, 7.631, 6.807], [8.163, 1.62, 10.315], [8.675, 8.676, 7.155], [1.635, 0.274, 17.66], [8.685, 10.321, 7.204], [3.039, 9.698, 13.439], [0.257, 4.085, 6.346], [2.465, 3.141, 6.97], [8.258, 4.711, 12.734], [2.119, 8.528, 7.489], [7.323, 1.287, 8.97], [10.026, 3.853, 7.8], [3.101, 0.407, 6.903], [5.366, 3.873, 5.783], [3.865, 3.437, 13.485], [0.922, 7.451, 7.552], [6.803, 0.678, 12.872], [5.246, 4.111, 13.06], [9.201, 5.213, 8.2], [1.746, 9.258, 17.0], [5.4, 5.316, 10.204], [3.167, 1.871, 7.651], [7.318, 8.254, 6.317], [9.394, 2.748, 21.832], [8.04, 9.752, 23.292], [2.789, 6.248, 23.302], [8.039, 6.247, 23.293], [9.407, 6.247, 21.825], [6.738, 4.495, 22.931], [9.407, 9.749, 21.823], [9.345, 6.115, 19.66], [3.14, 4.175, 17.595], [5.589, 7.948, 18.047], [1.492, 7.997, 22.932], [6.744, 7.998, 22.923], [5.067, 8.807, 15.309], [7.981, 1.012, 21.342], [5.59, 2.75, 23.36], [0.087, 2.509, 18.051], [7.285, 8.155, 19.325], [2.731, 4.49, 21.351], [0.076, 6.096, 15.904], [1.485, 1.0, 22.939], [8.438, 7.878, 17.68], [3.946, 9.916, 19.742], [6.721, 6.26, 19.656], [8.887, 9.794, 19.649], [5.291, 9.728, 17.164], [0.337, 2.748, 23.361], [5.26, 4.495, 21.547], [4.929, 3.093, 17.85], [2.227, 4.565, 19.344], [4.155, 6.248, 21.829], [0.011, 4.495, 21.549], [5.599, 6.253, 23.352], [9.463, 0.737, 14.994], [9.157, 2.787, 19.639], [2.743, 8.0, 21.347], [5.259, 1.002, 21.547], [4.143, 2.749, 21.838], [9.033, 1.122, 17.587], [2.99, 0.936, 19.152], [1.795, 6.454, 18.396], [5.6, 9.746, 23.353], [6.413, 3.144, 16.325], [5.27, 8.0, 21.535], [8.762, 3.263, 14.939], [6.738, 1.001, 22.93], [6.63, 2.89, 18.997], [4.154, 9.75, 21.831], [9.013, 9.611, 16.842], [2.781, 2.751, 23.32], [3.962, 6.739, 17.856], [7.982, 4.489, 21.343], [7.74, 4.678, 19.337], [0.348, 6.251, 23.356], [3.252, 8.747, 17.4], [2.788, 9.751, 23.303], [3.984, 2.769, 19.651], [0.011, 1.002, 21.548], [2.73, 1.012, 21.352], [3.43, 7.957, 14.488], [3.864, 5.867, 19.641], [1.486, 4.495, 22.938], [8.031, 2.75, 23.311], [1.506, 2.494, 19.354], [0.022, 7.999, 21.538], [7.097, 5.432, 15.057], [7.994, 8.0, 21.338], [7.838, 1.056, 19.32], [-0.174, 6.563, 17.957], [0.347, 8.589, 17.576], [0.347, 9.745, 23.354], [4.414, 1.155, 17.527], [3.161, 6.428, 15.98], [4.526, 7.229, 13.116], [5.457, 10.279, 12.75], [9.134, 5.158, 14.658], [1.911, 4.699, 15.957], [6.96, 3.589, 13.677], [-0.005, 2.394, 14.64], [0.916, 2.829, 16.261], [5.338, 5.851, 11.99], [1.323, 10.16, 10.518], [0.405, 7.559, 14.418], [7.16, 10.235, 16.359], [0.408, 4.507, 18.146], [7.733, 1.686, 15.762], [1.622, 8.843, 15.424], [6.503, 10.124, 18.879], [6.125, 8.361, 13.445], [5.523, 5.195, 17.368], [0.616, 4.212, 14.024]]}, "run_times": ["melt and quench of 2 cells with the learned potential PET-MAD, 64 runs (162 atoms): 2,016 to 4,498 s each on 4 vCPUs (AMD EPYC, Intel Xeon).", "r²SCAN relaxation, 128 runs (162 atoms): 100 to 1,011 s each on 16 vCPUs (AMD EPYC, Intel Xeon).", "HSE06 single point, 4 runs (162 atoms): 415 to 846 s each on 16 vCPUs (AMD EPYC, Intel Xeon)."]}